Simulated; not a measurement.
{"formula": "EuCmV2O8", "space_group": "I-4m2", "property": "altermagnetism and spin splitting", "method": {"name": "r²SCAN", "program": "dft", "known_error": "Its classing of a given order agreed with a second analysis for all 137 antiferromagnets in our tests, so it is as sure as the calculated order and structure."}, "notes": ["These values belong to the calculated collinear order, which may well not be the real one, and another order would have others.", "The values leave out spin–orbit coupling.", "The remaining notes are on the crystal's structure and ground state.", "Nearly all the compounds of Cm from which the hull is built are copies of like elements' compounds, so a missing competing phase is likelier than usual.", "r²SCAN puts Eu's filled 4f levels too high, which narrows the gap of a compound of divalent Eu or closes it, and its volume can be 5% too small. It also binds trivalent Eu too weakly, by about 0.6 eV for each Eu atom beyond its usual error, in our test against measurement.", "Beside the open 4f shell of trivalent Ce, Eu or Yb, the gap in r²SCAN usually opens at the 4f levels, and was 4 to 8 times too narrow in our tests on five oxides.", "r²SCAN can choose the wrong magnetic order, or give one to a crystal that really has none."], "caution": "The crystal's structure or ground state is in some doubt; see the notes after the results.", "values": {"is_altermagnet": false, "largest_spin_moment_within_a_sphere_μB": 6.4}, "structure": {"cell": {"a": 7.276, "c": 6.392}, "sites": [["Eu", "2a", 0, 0, 0], ["Cm", "2c", 0, 0.5, 0.25], ["V", "2b", 0, 0, 0.5], ["V", "2d", 0, 0.5, 0.75], ["O", "8i", 0.1812, 0, 0.6702], ["O", "8i", 0.3183, 0, 0.0804]], "relaxed_in": "r²SCAN", "starting_structure": "a guess, made by putting other elements into another crystal's structure, with its cell estimated from like compounds, by learned potentials and a fit to DFT's volumes"}, "ground_state": {"method": "r²SCAN", "program": "dft", "energy_above_hull_meV_per_atom": 4, "magnetic_order": "antiferromagnetic"}, "notes_on_the_results": {"notes": ["In the calculated order, Cm spins are opposed in half of the Cm–Cm pairs at 6.06 Å and in none at 6.39 Å. In the calculated order, Eu spins are opposed in half of the Eu–Eu pairs at 6.06 Å and in none at 6.39 Å. The real crystal's pattern can be another.", "It isn't an altermagnet, since a translation takes one spin's atoms to the other's, which makes the two spins' bands the same at every k-point. None of the orders that were searched is one.", "The remaining notes are on the crystal's structure and ground state.", "Its Eu has a moment of about 6 μB, which marks it as trivalent, or nearly so. The real trivalent ion has no moment in its ground state, since its orbital moment, which is left out here, cancels its spin. r²SCAN also puts its one empty majority-spin 4f level at or just above the Fermi level, which closes any real gap or makes it far too narrow.", "In its magnetic order, a distortion strains the crystal by up to 0.3% and shifts atoms by up to 0.03 Å, which is averaged out in the structure that is given.", "A further run with spin–orbit coupling ended with markedly other moments than the ground state's, which may or may not be the coupling's doing."]}}